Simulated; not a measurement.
{"formula": "Ca2Rh2ZnAl", "space_group": "Ibam", "property": "Bader charges", "method": {"name": "r²SCAN, with Bader's analysis of the density", "program": "our DFT code", "known_error": "In our tests on over 100 crystals, our DFT code's and VASP's mean charges of an element differed by 0.01 e in the median, and by about 0.3 e at most, in perchlorates, where our DFT code's match a calculation with all the electrons."}, "notes": ["A Bader charge is not an oxidation state: in a salt it's usually smaller, and in an alloy it also counts how the atoms share the space.", "Our own script averages the atoms' charges, and gives any maximum of the density on a bond between two like atoms of a non-metal or metalloid to those atoms.", "Electrons between the atoms, as in an electride, count as an atom's unless the density has a maximum there."], "structure": {"cell": {"a": 5.822, "b": 14.155, "c": 5.831}, "sites": [["Ca", "8j", 0.2412, 0.1706, 0], ["Rh", "8j", 0.2331, 0.3972, 0], ["Zn", "4a", 0, 0, 0.25], ["Al", "4b", 0.5, 0, 0.25]], "relaxed_in": "r²SCAN", "starting_structure": "a calculated one from the Alexandria database"}, "values": {"mean_charges_e": {"Ca": 1.32, "Rh": -2.22, "Zn": 0.08, "Al": 1.73}, "mean_basin_volumes_Å3": {"Ca": 14.9, "Rh": 33.7, "Zn": 15.2, "Al": 7.7}}, "ground_state": {"method": "r²SCAN", "program": "our DFT code", "energy_above_hull_meV_per_atom": 86, "magnetic_order": "none"}, "run_times": {"this_property": ["Our DFT code, r²SCAN single point with Bader charges (12 atoms, 432 k-points): 13 s on 16 vCPUs (AMD EPYC)."]}}